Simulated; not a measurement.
{"layers_of": "Br", "formula": "Br", "series": "Only the coverage changes.", "face": "tetragonal MoSi₂(110)", "about": "Part of a network of reactions for the thermal atomic layer deposition of MoSi2 on itself. The slab was cut from the crystal at rev-vdW-DF2's lattice (a = 3.215, c = 7.867 Å), and is 6.8 Å thick, with its lowest 50% of atoms held and Mo and Si outermost. In rev-vdW-DF2 its surface energy is 8% above that of the lowest face that was tried, (112), at chemical potentials midway between those of the film's equilibria with its two neighbouring solids. In rev-vdW-DF2's tests of this slab with Cl, CO and an adatom, a finer k-mesh than the energies' moved an energy of adsorption by up to 0.005 eV (0.2%), a wider cell (where the site was the same) by 0.007 eV (0.3%), and more held layers by 0.04 eV (2.1%), where the percentages are of those energies' mean size. The film is taken to be this form of the crystal, though it may grow in another, or be amorphous.", "method": "Plane-wave PAW DFT in our DFT code. rev-vdW-DF2 made the structures and vibrations, from starts that learned potentials proposed, and r²SCAN+rVV10, optB88-vdW and RPBE are single points on those structures. optB88-vdW is close kin to rev-vdW-DF2, so their agreement shows little. RPBE has no dispersion, so it binds large fragments too weakly, to the slab and to each other. A star marks what is adsorbed. Energies are electronic, with no zero-point energy unless they say so. PET-MAD ran with D3 dispersion. The slab is Mo28Si56, with its lowest 42 atoms held, in a cell of 1.25 nm² by 22.5 Å, with a dipole correction. Its k-mesh is 2×2 shifted for structures and 3×3 for energies, which are extrapolated from a Gaussian smearing of 0.2 eV. Each energy had a search for lower electronic states. rev-vdW-DF2's also tested for a magnet, and the other methods have spin only where it found one. Each layer is the lowest that was found with every copy whole and touching the slab, and with no atom of the slab over about 1.8 Å from its site. It has to repeat with the cell, so an order that doesn't fit is missed. Copies may not come within bonding distance, of about 1.25 single bonds, except by metal, Si or B atoms, or as bare P. Nothing here tests a layer against breaking up, or against a compound of the film.", "known_errors": ["Against 9 binding energies of H, O and small molecules on Ru, Rh and Ir, derived from measurements, the mean absolute error was 0.33 eV (29% of the mean size) in rev-vdW-DF2, 0.49 (43%) in r²SCAN+rVV10, 0.33 (29%) in optB88-vdW and 0.29 (25%) in RPBE. In rev-vdW-DF2, all of them were too strong. RPBE's error is mostly that of NH₃ and two alkanes, which it binds too weakly or not at all. In rev-vdW-DF2, 7 differences between them of over 0.2 eV (0.61 on average) were 25% off, and 100% had the right sign. So rev-vdW-DF2 missed our pass mark (0.2 eV and 25%, with differences under 50% off and 85% right in sign). Trends between faces are barely tested. No measured case had a halogen, a precursor or a large ligand, or was on Mo or a compound.", "Against the 7 densest layers seen in vacuum on Ru and Rh, the mean absolute error was 0.10 of a layer (17% of the mean size) in rev-vdW-DF2, 0.14 (23%) in r²SCAN+rVV10, 0.10 (17%) in optB88-vdW and 0.08 (14%) in RPBE. Ours end where one more molecule binds by under 30 kT, partly at assumed temperatures, and Cl's and Br's were 56% and 31% too dense in rev-vdW-DF2, though slow sticking may limit the measured ones. Against 2 measured falls of binding with coverage on Ru, the mean absolute error was 0.18 eV (41% of the mean size) in rev-vdW-DF2, 0.15 (34%) in r²SCAN+rVV10, 0.18 (40%) in optB88-vdW and 0.07 (16%) in RPBE. So rev-vdW-DF2 met our pass mark (20% in the layers, and 0.2 eV and 50% in the falls). No measured case was of a large ligand, or on Mo or a compound.", "For 42 random fragments and faces, a search twice as long from another seed differed by 0.010 eV a copy on average over 216 counts (4% of their mean change with coverage), and 0.24 at worst, where no atom of the slab had moved by over 0.8 Å. Where one had, it was 0.037 eV a copy on average over 69 counts (11% of their mean change with coverage), and 0.23 at worst.", "In 54 random cases with no spin in the narrower cells, VASP's r²SCAN+rVV10 gave the changes in a copy's mean energy with coverage within 0.011 eV of this program's on average (2.4% of their mean size), and 0.05 eV at worst."], "search": "At each count the learned potential PET-MAD began 64 to 80 relaxations, of ordered and random arrangements and of changes to the lowest. Another learned potential also ranked the lowest, with short anneals. DFT relaxed up to 4 of each count, and a lower one may exist.", "reaction": "½ Br2(g) → Br*", "how_to_read": "A further copy's energy is the mean for those added since the row before. Structures have z from the clean slab's highest atom. Only the last listed copy vibrates, with everything else still, and it needn't be a typical one.", "clean_face_in_rev-vdW-DF2": {"sides_Å": [[12.02, 0.0], [-6.0, 10.42]], "repeats_of_its_smallest_cell": 7, "work_function_eV": 4.45, "highest_atoms_Å": "Si -1.30 7.20 -2.26; Si -4.73 10.17 -2.26; Si 2.13 4.22 -2.26; Si 2.99 8.68 -2.26; Si 5.56 1.24 -2.26; Si 6.42 5.71 -2.26; Si 9.86 2.73 -2.26; Si 0.45 9.17 -2.26; Si 3.02 1.73 -2.26; Si 3.88 6.20 -2.26; Si 10.75 0.25 -2.26; Si 7.31 3.22 -2.26; Si -3.84 7.69 -2.26; Si -0.41 4.71 -2.26; Mo -2.14 9.67 -2.31; Mo 0.43 2.23 -2.31; Mo 1.29 6.70 -2.31; Mo 8.16 0.74 -2.31; Mo 4.72 3.72 -2.31; Mo 5.58 8.19 -2.31; Mo -3.00 5.21 -2.31; Si -0.90 9.43 0.00; Si 1.68 1.99 0.00; Si 2.54 6.45 0.00; Si 9.40 0.50 0.00; Si 5.97 3.48 0.00; Si 6.83 7.94 0.00; Si -1.76 4.97 0.00; Si 0.04 6.94 0.00; Si -3.39 9.92 0.00; Si 3.48 3.96 0.00; Si 4.34 8.43 0.00; Si 6.91 0.99 0.00; Si 7.77 5.45 0.00; Si -0.82 2.48 0.00; Mo -2.57 7.44 -0.11; Mo 0.00 0.00 -0.11; Mo 0.86 4.46 -0.11; Mo 1.72 8.93 -0.11; Mo 4.29 1.49 -0.11; Mo 5.15 5.95 -0.11; Mo 8.59 2.98 -0.11"}, "layers": [{"copies": 1, "per_nm²": 0.8, "each_further_copy_eV": {"rev-vdW-DF2": -2.06, "r²SCAN+rVV10": -2.18, "optB88-vdW": -2.1, "RPBE": -1.68, "range": "0.50 eV, 25% of their mean size (0.12 eV without RPBE)", "signs": "agree"}, "in_rev-vdW-DF2": {"copies_by_their_bonds": {"Br to 1 Mo": 1}, "bonds_to_the_slab_Å": {"Br–Mo": "2.55"}, "mean_bader_charge_e": -0.51, "work_function_eV": 4.87, "largest_move_of_a_slab_atom_Å": 0.12, "the_last_copy's_wavenumbers_cm-1": "39 45 167", "structure_Å": "Br 8.59 2.98 2.56"}}, {"copies": 4, "per_nm²": 3.2, "each_further_copy_eV": {"rev-vdW-DF2": -1.96, "r²SCAN+rVV10": -2.03, "optB88-vdW": -1.99, "RPBE": -1.51, "range": "0.52 eV, 28% of their mean size (0.07 eV without RPBE)", "signs": "agree"}, "mean_of_all_copies_eV": {"rev-vdW-DF2": -1.99, "r²SCAN+rVV10": -2.07, "optB88-vdW": -2.02, "RPBE": -1.55}, "in_rev-vdW-DF2": {"copies_by_their_bonds": {"Br to 1 Mo": 4}, "bonds_to_the_slab_Å": {"Br–Mo": "2.53"}, "to_the_nearest_other_copy_Å": "4.29 to 4.37", "mean_bader_charge_e": -0.44, "work_function_eV": 5.68, "largest_move_of_a_slab_atom_Å": 0.11, "the_last_copy's_wavenumbers_cm-1": "40 47 174", "structure_Å": "Br 8.53 2.86 2.53; Br 4.39 1.47 2.53; Br -6.10 10.44 2.53; Br 1.78 9.05 2.53"}}, {"copies": 7, "per_nm²": 5.6, "each_further_copy_eV": {"rev-vdW-DF2": -1.89, "r²SCAN+rVV10": -1.94, "optB88-vdW": -1.92, "RPBE": -1.4, "range": "0.54 eV, 30% of their mean size (0.05 eV without RPBE)", "signs": "agree"}, "mean_of_all_copies_eV": {"rev-vdW-DF2": -1.94, "r²SCAN+rVV10": -2.01, "optB88-vdW": -1.98, "RPBE": -1.48}, "in_rev-vdW-DF2": {"copies_by_their_bonds": {"Br to 1 Mo": 7}, "bonds_to_the_slab_Å": {"Br–Mo": "2.54"}, "to_the_nearest_other_copy_Å": "4.54", "mean_bader_charge_e": -0.41, "work_function_eV": 6.12, "largest_move_of_a_slab_atom_Å": 0.09, "the_last_copy's_wavenumbers_cm-1": "38 42 175", "structure_Å": "Br -2.57 7.44 2.52; Br 0.00 0.00 2.52; Br 4.30 1.49 2.52; Br 1.72 8.93 2.52; Br 8.59 2.98 2.52; Br 5.16 5.95 2.52; Br 0.86 4.46 2.52"}}, {"copies": 8, "per_nm²": 6.4, "each_further_copy_eV": {"rev-vdW-DF2": -1.03, "r²SCAN+rVV10": -1.16, "optB88-vdW": -0.96, "RPBE": -0.3, "range": "0.86 eV, 100% of their mean size (0.20 eV without RPBE)", "signs": "agree"}, "mean_of_all_copies_eV": {"rev-vdW-DF2": -1.83, "r²SCAN+rVV10": -1.91, "optB88-vdW": -1.85, "RPBE": -1.34}, "in_rev-vdW-DF2": {"copies_by_their_bonds": {"Br to 1 Mo": 6, "Br to 1 Mo and 1 Si": 2}, "bonds_to_the_slab_Å": {"Br–Mo": "2.54 to 2.72", "Br–Si": "2.43"}, "to_the_nearest_other_copy_Å": "3.24 to 4.06", "mean_bader_charge_e": -0.42, "work_function_eV": 5.87, "largest_move_of_a_slab_atom_Å": 0.17, "the_last_copy_is_bonded": "Br to 1 Mo and 1 Si", "the_last_copy's_wavenumbers_cm-1": "71 119 159", "structure_Å": "Br 2.79 10.14 2.25; Br 0.95 4.22 2.51; Br -1.79 11.94 2.51; Br -2.98 7.34 2.47; Br 5.23 5.92 2.51; Br 0.41 0.10 2.47; Br 8.50 3.22 2.51; Br 0.65 7.71 2.25"}}, {"copies": 9, "per_nm²": 7.2, "each_further_copy_eV": {"rev-vdW-DF2": -0.88, "r²SCAN+rVV10": -1.0, "optB88-vdW": -0.81, "RPBE": -0.14, "range": "0.86 eV, 122% of their mean size (0.19 eV without RPBE)", "signs": "agree"}, "mean_of_all_copies_eV": {"rev-vdW-DF2": -1.72, "r²SCAN+rVV10": -1.81, "optB88-vdW": -1.74, "RPBE": -1.2}, "in_rev-vdW-DF2": {"copies_by_their_bonds": {"Br to 1 Mo": 5, "Br to 1 Mo and 1 Si": 4}, "bonds_to_the_slab_Å": {"Br–Mo": "2.54 to 2.75", "Br–Si": "2.43 to 2.47"}, "to_the_nearest_other_copy_Å": "3.22 to 3.69", "mean_bader_charge_e": -0.43, "work_function_eV": 5.65, "largest_move_of_a_slab_atom_Å": 0.17, "the_last_copy_is_bonded": "Br to 1 Mo and 1 Si", "the_last_copy's_wavenumbers_cm-1": "71 117 153", "structure_Å": "Br -0.69 1.49 2.26; Br 4.84 5.83 2.48; Br 2.16 8.95 2.47; Br -3.33 5.95 2.18; Br 7.79 2.62 2.41; Br -1.52 8.67 2.24; Br 3.98 1.72 2.48; Br 1.10 4.57 2.50; Br -5.40 8.95 2.26"}}, {"copies": 11, "per_nm²": 8.8, "mean_of_all_copies_eV": {"rev-vdW-DF2": -1.56, "r²SCAN+rVV10": -1.68, "optB88-vdW": -1.58, "RPBE": -1.0}, "in_rev-vdW-DF2": {"copies_by_their_bonds": {"Br to 1 Mo and 1 Si": 6, "Br to 1 Si": 2, "Br to 2 Mo and 2 Si": 2, "Br to 1 Mo": 1}, "bonds_to_the_slab_Å": {"Br–Mo": "2.57 to 2.84", "Br–Si": "2.29 to 2.66"}, "to_the_nearest_other_copy_Å": "3.37 to 3.51", "mean_bader_charge_e": -0.46, "work_function_eV": 5.28, "largest_move_of_a_slab_atom_Å": 0.9, "the_last_copy_is_bonded": "Br to 1 Mo and 1 Si", "the_last_copy's_wavenumbers_cm-1": "79 112 155", "structure_Å": "Br 5.50 1.03 2.34; Br 2.69 6.45 3.12; Br 5.58 8.19 1.88; Br 8.58 2.98 2.53; Br -0.33 1.39 2.16; Br -0.35 4.92 2.34; Br -3.55 9.92 3.12; Br 5.48 4.57 2.16; Br 2.57 2.98 1.52; Br -3.41 6.52 2.28; Br 2.56 9.85 2.28"}}, {"copies": 12, "per_nm²": 9.6, "mean_of_all_copies_eV": {"rev-vdW-DF2": -1.5, "r²SCAN+rVV10": -1.61, "optB88-vdW": -1.51, "RPBE": -0.92}, "in_rev-vdW-DF2": {"copies_by_their_bonds": {"Br to 1 Mo and 1 Si": 6, "Br to 2 Mo and 2 Si": 2, "Br to 1 Si": 2, "Br to 1 Mo and 2 Si": 1, "Br to 1 Mo": 1}, "bonds_to_the_slab_Å": {"Br–Mo": "2.57 to 2.85", "Br–Si": "2.28 to 2.84"}, "to_the_nearest_other_copy_Å": "3.23 to 3.48", "mean_bader_charge_e": -0.46, "work_function_eV": 5.27, "largest_move_of_a_slab_atom_Å": 0.94, "the_last_copy_is_bonded": "Br to 1 Mo and 1 Si", "the_last_copy's_wavenumbers_cm-1": "110 135 157", "structure_Å": "Br 5.53 4.59 2.15; Br -3.32 6.48 2.25; Br -0.23 1.40 2.13; Br -0.21 4.81 2.40; Br 5.52 1.21 2.36; Br 0.07 8.36 2.23; Br 5.69 8.16 1.88; Br 2.64 3.00 1.53; Br 2.84 6.45 3.13; Br -3.50 9.90 3.12; Br 8.64 3.01 2.52; Br 2.84 10.04 2.21"}}, {"copies": 13, "per_nm²": 10.4, "mean_of_all_copies_eV": {"rev-vdW-DF2": -1.35, "r²SCAN+rVV10": -1.44, "optB88-vdW": -1.35, "RPBE": -0.74}, "in_rev-vdW-DF2": {"copies_by_their_bonds": {"Br to 1 Mo and 1 Si": 6, "Br to 1 Mo": 2, "Br to 1 Si": 2, "Br to 1 Mo and 2 Si": 2, "Br to 2 Mo and 2 Si": 1}, "bonds_to_the_slab_Å": {"Br–Mo": "2.61 to 2.79", "Br–Si": "2.32 to 2.89"}, "to_the_nearest_other_copy_Å": "3.19 to 3.34", "mean_bader_charge_e": -0.44, "work_function_eV": 5.34, "largest_move_of_a_slab_atom_Å": 0.85, "the_last_copy_is_bonded": "Br to 1 Mo and 2 Si", "the_last_copy's_wavenumbers_cm-1": "110 127 171", "structure_Å": "Br 0.74 6.20 2.11; Br 5.35 1.46 2.39; Br -1.70 8.81 2.07; Br 10.96 0.03 2.39; Br 8.64 2.57 2.46; Br 7.24 7.96 3.12; Br 2.15 0.74 1.48; Br 6.19 4.72 2.22; Br 3.06 3.94 3.12; Br -2.45 5.71 2.11; Br -0.01 3.10 2.07; Br 1.67 9.33 2.46; Br 4.12 7.19 2.22"}}], "denser_layers": "With 14 copies PET-MAD's relaxations left no such layer: two copies came within bonding distance (60 starts); a copy rose out of contact with the slab (2 starts); one of the slab's atoms left its site (2 starts). DFT didn't try that count. So the last row is where the search ended, and a real layer may saturate before or after it.", "whether_the_methods_agree_on_further_copies": {"margin_eV": 0.05, "on_each_member's_sign": {"agree": 5, "disagree": 0}, "on_each_pair's_order": {"agree": 10, "disagree": 0}}, "doubts": ["Some of these results are doubtful; see the notes after them."], "notes_on_the_results": {"doubts": ["With 11, 12, 13 in the cell, atoms of the slab move by up to 0.9 Å, which the listed structures don't show. So those energies include a lifting of atoms or a rebuilding of the face, which wasn't searched for itself. They can lie several eV a cell above the lowest, so no further copy's energy is listed between such a row and the next."]}, "run_times": ["a search for a fragment's layers with the learned potential PET-MAD (98 atoms): 3,109 s on 16 vCPUs (Intel Xeon).", "anneals by molecular dynamics, and relaxations with a learned potential, and not DFT, 8 runs (85 to 97 atoms): 90 to 162 s each on one shared H100.", "relaxations with a learned potential, and not DFT, 8 runs (85 to 97 atoms): 1 to 2 s each on one shared H100.", "rev-vdW-DF2 relaxation of a slab in our DFT code, 25 runs (84 to 97 atoms): 23 to 364 s each on 16 vCPUs (AMD EPYC, Intel Xeon).", "rev-vdW-DF2 single point on a slab in our DFT code, with a search for lower electronic states, 10 runs (84 to 97 atoms): 35 to 537 s each on 16 vCPUs (AMD EPYC, Intel Xeon).", "r²SCAN+rVV10 single point on a slab in our DFT code, with a search for lower electronic states, 9 runs (84 to 97 atoms): 89 to 356 s each on 16 vCPUs (AMD EPYC, Intel Xeon).", "optB88-vdW single point on a slab in our DFT code, with a search for lower electronic states, 9 runs (84 to 97 atoms): 38 to 124 s each on 16 vCPUs (AMD EPYC, Intel Xeon).", "RPBE single point on a slab in our DFT code, with a search for lower electronic states, 9 runs (84 to 97 atoms): 32 to 115 s each on 16 vCPUs (AMD EPYC, Intel Xeon).", "rev-vdW-DF2 force constants of an adsorbate by finite differences in our DFT code, 8 runs (85 to 97 atoms): 69 to 139 s each on 16 vCPUs (AMD EPYC, Intel Xeon)."]}